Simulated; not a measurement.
{"material": "amorphous SiO₂/largely crystalline HfO₂ with an oxide layer of 50% Al and 50% P", "family": "dipole layers between amorphous silica and largely crystalline hafnia", "design": {"dopant": "P", "codopant": "Al", "share": 50}, "added_cations_1e14_per_cm2": {"Al": 3.63, "P": 3.63}, "method": "Learned potentials made this structure. NEP89 quenched the two films, and PET-MAD relaxed them, and then, with every mass set to 25 u, melted the middle of the stack at 5000 K, held it at 3200 K for 4.5 ps, cooled it to 1400 K in 9 ps and then to 100 K, and relaxed it. r²SCAN at 500 eV (PAW, Γ point, dipole correction) then relaxed it for up to 12 steps, towards 0.12 eV/Å. Atoms tagged 0 stayed where the potentials put them, and those tagged 2 moved as one body. The undoped stacks' and crystalline oxides' values were calculated beforehand in the DFT code, with the same PAW files. A threshold shift is the vacuum step of a blank, which is the same stack with a layer of HfO₂, less this stack's. In trials with P alone, no chain of bonds joined the silica to the hafnia in 3 of 16 cells. The shift of such a cell is that of two separate faces with the oxide between them, and not of a bonded gate stack.", "check_against_measurements": "This method missed its check: for six elements, differences between mean shifts were 0.32 V off, where 0.25 was allowed and predicting no change gives 0.44. That supports a large change's direction, and not its size. The other quantities are unchecked. Measured with Al alone, in other stacks: +40 mV for each 10¹⁴/cm² (Suarez-Segovia et al., IEEE Electron Device Letters), and +0.12 V for 0.56 nm of its oxide (Zheng et al., IEEE Transactions on Electron Devices, 2022). No measured shift was compared for P.", "limits": "There is no silicon channel, gate metal or fixed charge, and the layer was put at the interface by hand. The potentials have no explicit long-range electrostatics. PET-MAD's energies favour large dipoles more than r²SCAN's do, so it probably exaggerates differences between layers. The slab's free faces can set its gap. The melt's height is fixed by an assumed volume for each oxide, which the added thickness mostly repeats.", "note": "This is one small glass. Its step scatters from glass to glass by 0.6 to 1.2 V, depending on the layer, so only the mean of many is a prediction. A state's shares are as the DFT code divides it among the atoms, and another division would give other shares.", "zero_of_the_shifts": "The blank only adds HfO₂ to HfO₂, which should shift nothing, yet its vacuum step lies 0.26 ± 0.05 V from that of the stack with no layer, for an unknown cause. So the zero of these shifts is unsure by about that much, and those from the blank were mostly more negative than the measured ones. This layer's mean shift is negative from the blank and positive from the stack with no layer, so the calculation doesn't show which way it moves a threshold.", "threshold_shift_of_all_cells_V": {"mean": -0.025, "standard_error": 0.11, "cells": 124, "mean_from_the_stack_with_no_layer": 0.246}, "r2SCAN": {"vacuum_step_hafnia_less_silica_eV": -0.773, "slab_gap_eV": 4.041, "highest_filled_state_shares": {"Si": 0.0, "O": 0.95, "Hf": 0.05, "Al": 0.01, "P": 0.0}, "lowest_empty_state_shares": {"Si": 0.0, "O": 0.39, "Hf": 0.61, "Al": 0.0, "P": 0.0}, "threshold_shift_V": -1.202, "largest_force_left_eV_per_angstrom": 0.074, "dopants": {"Al": {"effective_coordination_number": 4.21, "oxygen_bond_angstrom": 1.794, "share_of_its_oxygens_on_Si": 0.27, "share_of_its_oxygens_on_Hf": 0.6}, "P": {"effective_coordination_number": 3.96, "oxygen_bond_angstrom": 1.535, "share_of_its_oxygens_on_Si": 0.31, "share_of_its_oxygens_on_Hf": 0.56}}, "Si_O_Si_bridges": 42, "oxygens_on_one_Si": 13, "O_O_bonds": 0}, "structure_from_the_learned_potentials": {"cell_angstrom": [10.5, 10.5, 30.0], "elements": "Si Si O O O Si O Si Si O O Si O O Si O O O O O O Si O O Si Si Si Si O O O Si O O O O Si O Si O O O O O Si O O O Si O O Si O Si O O Si O O O Si O Si O O O O O Si O Si O O O O Hf O Hf O Hf O O Hf O Hf Hf O O Hf O O O Hf O Hf O Hf O O O Hf O Hf O Hf Hf O Hf O O O O O O O O O O O O Hf O O O O Hf Hf O O Hf O O O Hf Hf Hf O Hf O O Hf O O O O Al O O O O O Al P P O P O O O O P O O Al O O Al O", "tags": "011011000100011110110110101111011001110111111100100100111010000011000100212111112222122221121212211111221112212111212121221212121222212221112211111111111111111111111111", "positions_angstrom": [[5.265, 9.789, 6.498], [7.493, 5.805, 9.492], [1.975, 6.702, 13.295], [4.364, 3.748, 6.903], [8.574, 5.373, 10.612], [1.143, 5.325, 13.1], [2.082, 4.79, 7.554], [4.171, 7.804, 8.512], [0.012, 1.104, 7.225], [4.783, 10.398, 11.583], [4.382, 6.175, 8.231], [0.307, 8.926, 6.234], [2.952, 1.602, 7.708], [9.021, 10.25, 14.81], [9.229, 8.377, 11.657], [7.231, 3.772, 12.809], [5.855, 5.892, 12.721], [5.263, 8.869, 7.876], [9.613, 3.196, 11.369], [8.581, 1.687, 13.08], [6.665, 4.502, 9.024], [3.487, 9.646, 10.82], [1.792, 2.92, 9.463], [0.81, 10.486, 6.337], [8.393, 0.149, 13.417], [8.231, 9.89, 6.471], [1.573, 8.244, 12.939], [6.594, 7.044, 11.915], [2.142, 4.094, 13.205], [8.886, 9.883, 12.086], [0.596, 0.721, 8.723], [3.668, 0.159, 17.805], [10.459, 5.104, 14.256], [3.448, 6.298, 5.862], [4.139, 8.991, 5.572], [8.1, 7.415, 12.33], [3.156, 3.33, 14.208], [7.281, 2.36, 10.64], [2.056, 1.378, 9.041], [2.493, 8.986, 11.847], [9.288, 8.245, 10.056], [7.463, 1.662, 16.556], [6.506, 6.831, 10.304], [4.66, 3.834, 13.771], [9.982, 4.576, 10.623], [3.108, 10.223, 16.212], [1.498, 8.148, 5.443], [10.365, 4.466, 9.03], [8.172, 2.754, 11.965], [6.758, 9.815, 5.812], [2.825, 8.132, 7.653], [6.109, 3.249, 9.931], [8.307, 6.558, 8.323], [2.994, 7.885, 6.046], [4.004, 8.342, 10.008], [2.839, 0.375, 10.023], [5.697, 4.284, 12.648], [8.932, 0.849, 6.862], [0.127, 8.018, 12.289], [9.318, 9.075, 5.544], [3.603, 5.219, 7.123], [0.397, 2.699, 7.115], [4.455, 2.186, 7.51], [5.073, 0.924, 6.673], [5.201, 3.84, 11.147], [0.529, 5.329, 11.588], [5.297, 2.321, 8.909], [10.45, 8.149, 7.652], [1.056, 3.74, 8.224], [5.701, 8.322, 12.369], [9.045, 8.014, 8.482], [8.076, 9.159, 7.904], [2.081, 5.695, 24.498], [3.049, 7.42, 16.041], [9.077, 5.695, 24.494], [8.067, 5.688, 20.339], [5.506, 9.509, 21.004], [3.709, 5.42, 20.287], [0.438, 8.75, 16.532], [7.094, 0.214, 20.414], [9.07, 2.885, 24.554], [2.076, 0.444, 24.504], [0.328, 1.736, 24.132], [0.332, 0.483, 22.548], [9.109, 2.529, 18.015], [9.084, 9.574, 23.034], [9.082, 0.446, 24.505], [0.327, 3.209, 22.745], [3.829, 6.984, 24.13], [5.306, 0.458, 17.478], [8.978, 7.207, 21.152], [5.578, 8.134, 24.557], [6.128, 3.176, 19.341], [5.574, 0.444, 24.49], [3.733, 8.742, 20.293], [7.337, 0.477, 22.547], [2.08, 4.322, 23.026], [0.103, 8.706, 19.168], [7.835, 4.152, 18.807], [1.977, 4.355, 20.932], [2.53, 3.522, 17.696], [5.681, 1.81, 20.804], [9.074, 4.32, 23.028], [7.315, 5.731, 22.548], [0.393, 7.372, 20.647], [3.575, 1.766, 20.768], [0.703, 3.47, 18.503], [5.572, 4.324, 23.03], [2.081, 2.887, 24.554], [9.002, 10.072, 20.884], [2.079, 8.137, 24.556], [1.608, 1.765, 20.552], [1.876, 9.528, 20.933], [3.406, 5.394, 18.204], [7.333, 8.455, 22.745], [5.261, 1.53, 15.303], [5.574, 5.692, 24.508], [9.361, 4.341, 20.969], [3.817, 0.475, 22.542], [2.818, 1.569, 17.742], [5.58, 9.566, 23.027], [5.572, 2.885, 24.554], [2.454, 7.039, 20.558], [3.83, 8.451, 22.737], [6.961, 9.28, 18.916], [3.824, 1.735, 24.124], [10.034, 7.171, 17.598], [3.826, 3.199, 22.729], [3.921, 3.346, 19.528], [7.328, 6.984, 24.132], [0.332, 8.455, 22.735], [0.333, 5.732, 22.543], [7.322, 3.205, 22.735], [0.194, 0.207, 20.017], [0.332, 6.988, 24.126], [2.081, 9.573, 23.028], [3.833, 5.728, 22.546], [4.205, 7.138, 17.519], [3.504, 8.937, 18.22], [4.764, 7.106, 19.6], [7.324, 1.738, 24.126], [9.084, 8.134, 24.557], [2.965, 1.759, 13.937], [5.47, 2.949, 17.393], [9.926, 0.65, 17.71], [3.814, 0.602, 14.847], [1.621, 9.198, 14.193], [5.802, 4.759, 20.696], [9.685, 3.664, 16.233], [9.771, 2.025, 19.913], [7.442, 1.624, 19.059], [9.603, 9.968, 16.431], [5.954, 1.667, 16.656], [10.087, 5.07, 15.795], [6.099, 7.75, 17.076], [7.287, 8.21, 17.922], [2.822, 3.699, 15.753], [7.963, 6.976, 18.57], [3.795, 0.258, 19.531], [4.474, 9.724, 13.968], [5.451, 9.747, 12.831], [8.446, 8.692, 17.003], [10.366, 6.095, 19.226], [0.496, 3.327, 20.355], [0.749, 5.679, 16.63], [6.719, 10.448, 13.283], [2.048, 8.802, 15.803], [8.989, 6.111, 16.082]]}, "structure_after_r2SCAN": {"cell_angstrom": [10.5, 10.5, 30.0], "elements": "Si Si O O O Si O Si Si O O Si O O Si O O O O O O Si O O Si Si Si Si O O O Si O O O O Si O Si O O O O O Si O O O Si O O Si O Si O O Si O O O Si O Si O O O O O Si O Si O O O O Hf O Hf O Hf O O Hf O Hf Hf O O Hf O O O Hf O Hf O Hf O O O Hf O Hf O Hf Hf O Hf O O O O O O O O O O O O Hf O O O O Hf Hf O O Hf O O O Hf Hf Hf O Hf O O Hf O O O O Al O O O O O Al P P O P O O O O P O O Al O O Al O", "tags": "011011000100011110110110101111011001110111111100100100111010000011000100212111112222122221121212211111221112212111212121221212121222212221112211111111111111111111111111", "positions_angstrom": [[5.265, 9.789, 6.498], [7.494, 5.804, 9.494], [2.007, 6.685, 13.246], [4.364, 3.748, 6.903], [8.57, 5.37, 10.615], [1.158, 5.312, 13.077], [2.082, 4.79, 7.554], [4.171, 7.804, 8.512], [0.012, 1.104, 7.225], [4.772, 10.37, 11.589], [4.382, 6.175, 8.231], [0.307, 8.926, 6.234], [2.952, 1.602, 7.708], [9.009, 10.208, 14.79], [9.221, 8.359, 11.654], [7.223, 3.737, 12.801], [5.862, 5.854, 12.719], [5.263, 8.869, 7.876], [9.606, 3.186, 11.363], [8.555, 1.653, 13.064], [6.665, 4.502, 9.024], [3.469, 9.643, 10.816], [1.794, 2.919, 9.458], [0.81, 10.486, 6.337], [8.384, 0.116, 13.403], [8.231, 9.89, 6.471], [1.557, 8.218, 12.917], [6.57, 7.023, 11.914], [2.15, 4.075, 13.162], [8.908, 9.873, 12.07], [0.596, 0.721, 8.723], [3.61, 0.148, 17.776], [10.478, 5.105, 14.231], [3.448, 6.298, 5.862], [4.139, 8.991, 5.572], [8.066, 7.429, 12.321], [3.14, 3.308, 14.186], [7.289, 2.349, 10.618], [2.056, 1.378, 9.041], [2.435, 8.992, 11.807], [9.293, 8.239, 10.052], [7.432, 1.601, 16.527], [6.494, 6.824, 10.298], [4.657, 3.791, 13.764], [9.976, 4.569, 10.622], [3.06, 10.205, 16.184], [1.498, 8.148, 5.443], [10.365, 4.466, 9.03], [8.169, 2.729, 11.954], [6.758, 9.815, 5.812], [2.825, 8.132, 7.653], [6.115, 3.245, 9.927], [8.307, 6.558, 8.323], [2.994, 7.885, 6.046], [3.997, 8.344, 10.002], [2.852, 0.383, 10.016], [5.692, 4.25, 12.646], [8.932, 0.849, 6.862], [0.102, 7.956, 12.298], [9.318, 9.075, 5.544], [3.603, 5.219, 7.123], [0.397, 2.699, 7.115], [4.455, 2.186, 7.51], [5.073, 0.924, 6.673], [5.201, 3.817, 11.142], [0.534, 5.318, 11.568], [5.297, 2.321, 8.909], [10.45, 8.149, 7.652], [1.056, 3.74, 8.224], [5.634, 8.269, 12.372], [9.045, 8.014, 8.482], [8.076, 9.159, 7.904], [2.005, 5.676, 24.457], [3.026, 7.407, 15.998], [9.001, 5.676, 24.454], [7.999, 5.669, 20.304], [5.432, 9.496, 20.959], [3.653, 5.408, 20.244], [0.415, 8.73, 16.519], [7.029, 0.188, 20.374], [8.994, 2.867, 24.513], [2.0, 0.426, 24.463], [0.252, 1.718, 24.091], [0.256, 0.464, 22.508], [9.068, 2.51, 17.99], [9.008, 9.555, 22.994], [9.006, 0.427, 24.465], [0.251, 3.19, 22.705], [3.753, 6.966, 24.09], [5.26, 0.432, 17.462], [8.911, 7.176, 21.114], [5.502, 8.116, 24.517], [6.074, 3.146, 19.304], [5.498, 0.426, 24.45], [3.665, 8.728, 20.253], [7.261, 0.459, 22.507], [2.004, 4.304, 22.986], [0.039, 8.674, 19.14], [7.781, 4.121, 18.764], [1.916, 4.319, 20.889], [2.461, 3.517, 17.659], [5.6, 1.779, 20.757], [8.998, 4.301, 22.988], [7.239, 5.712, 22.507], [0.336, 7.346, 20.629], [3.503, 1.77, 20.734], [0.632, 3.428, 18.472], [5.496, 4.306, 22.99], [2.005, 2.868, 24.514], [8.93, 10.045, 20.843], [2.003, 8.118, 24.516], [1.536, 1.738, 20.539], [1.796, 9.5, 20.894], [3.334, 5.389, 18.167], [7.257, 8.436, 22.705], [5.235, 1.485, 15.276], [5.498, 5.674, 24.468], [9.294, 4.324, 20.929], [3.741, 0.457, 22.502], [2.772, 1.568, 17.672], [5.504, 9.547, 22.986], [5.496, 2.866, 24.514], [2.398, 7.02, 20.52], [3.754, 8.432, 22.697], [6.919, 9.252, 18.875], [3.748, 1.717, 24.083], [10.002, 7.152, 17.586], [3.75, 3.18, 22.689], [3.861, 3.324, 19.465], [7.252, 6.965, 24.092], [0.256, 8.436, 22.695], [0.257, 5.713, 22.502], [7.246, 3.186, 22.695], [0.127, 0.186, 19.99], [0.256, 6.97, 24.085], [2.005, 9.554, 22.988], [3.757, 5.709, 22.506], [4.165, 7.118, 17.477], [3.456, 8.915, 18.179], [4.702, 7.093, 19.565], [7.248, 1.72, 24.086], [9.008, 8.116, 24.517], [2.933, 1.737, 13.921], [5.45, 2.914, 17.351], [9.886, 0.623, 17.698], [3.777, 0.582, 14.832], [1.598, 9.174, 14.168], [5.727, 4.732, 20.657], [9.657, 3.652, 16.178], [9.702, 2.005, 19.895], [7.393, 1.604, 19.037], [9.576, 9.941, 16.419], [5.924, 1.623, 16.63], [10.067, 5.061, 15.763], [6.064, 7.73, 17.032], [7.252, 8.186, 17.88], [2.801, 3.699, 15.718], [7.927, 6.95, 18.526], [3.693, 0.251, 19.493], [4.448, 9.7, 13.965], [5.427, 9.699, 12.833], [8.412, 8.67, 16.968], [10.337, 6.073, 19.2], [0.43, 3.299, 20.332], [0.722, 5.651, 16.62], [6.715, 10.375, 13.259], [2.013, 8.782, 15.781], [8.968, 6.102, 16.025]]}, "run_times": ["melt and quench of 2 cells with the learned potential PET-MAD, 64 runs (168 atoms): 2,604 to 7,128 s each on 4 vCPUs (AMD EPYC, Intel Xeon).", "r²SCAN relaxation, 127 runs (168 atoms): 114 to 1,436 s each on 16 vCPUs (AMD EPYC, Intel Xeon).", "HSE06 single point, 4 runs (168 atoms): 409 to 771 s each on 16 vCPUs (AMD EPYC, Intel Xeon)."]}